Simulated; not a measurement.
{"formula": "Cu2MgSiTe3S", "space_group": "Cm", "property": "lattice thermal conductivity", "of": {"temperature_K": 300}, "method": {"name": "the phonons' Boltzmann equation with three-phonon, four-phonon and isotope scattering, and wave-like tunnelling between branches, on forces from r²SCAN+rVV10", "program": "The DFT code, phono3py 4.13 and FourPhonon 1.3, with our own scripts for the force constants", "known_error": "In our test of r²SCAN near 300 K on 44 crystals that are bonded in three dimensions, it lay typically 13% above single crystals' measured values and 50% above polycrystals', and one in ten was off by a factor of 2."}, "notes": ["Te and S are ordered here on sites with like surroundings, over which a real sample may mix them at random. The conductivity is the ordered model's. Scattering by disorder is left out, so the disordered alloy's may be several times lower, above all where it mixes unlike masses.", "The conductivity is a mean over directions, for the perfect lattice as it is at 0 K, whether or not that survives to this temperature.", "The force constants were fitted to the forces in 178 randomly displaced supercells, with Born charges found by perturbation theory with r²SCAN.", "The strongest bonds set the cubic forces' share, which says little of a loosely held atom.", "The carriers' medians are weighted by the heat that each mode carries, and that of the free path needn't be the product of the other two. These medians follow whichever modes still carry the heat, so more scattering can raise them.", "Branches are counted from the lowest at each wavevector.", "The phonons' mesh has 1,458 wavevectors, and a listed mode's share of the heat is that of all its equivalent wavevectors together. The modes nearest Γ also stand for the longer waves that the mesh misses, so their shares, and those of the lowest frequencies, depend on the mesh.", "Tunnelling between branches is in the conductivity, and is left out of the shares of the heat and of the medians.", "The grains' walls are taken to scatter every phonon. The values by axis within one grain have the bulk crystal's tunnelling.", "An element's sites are numbered in the order in which the structure lists them.", "Wavevectors q are in the reciprocal axes of the conventional cell.", "The values leave out spin–orbit coupling.", "The remaining notes are on the crystal's structure and ground state.", "r²SCAN+rVV10 puts Cu's and Ag's filled d levels too high, so such a compound's gap is typically 0.6 to 1.1 eV too narrow, and can close."], "values": {"conductivity_W_per_m_K": 4.7, "conductivity_by_axis_W_per_m_K": {"a": 5.1, "b": 4.6, "c": 4.6}, "principal_conductivities_W_per_m_K": [4.2, 4.6, 5.1], "isotopically_pure_conductivity_W_per_m_K": 4.7, "conductivity_in_100_nm_grains_W_per_m_K": 2.3, "conductivity_by_axis_within_one_100_nm_grain_W_per_m_K": {"a": 2.7, "b": 2.2, "c": 2.2}, "frequency_below_which_heat_is_carried_in_100_nm_grains_cm-1": {"50%": 42, "90%": 90}, "percent_of_heat_by_the_lowest_three_branches_in_100_nm_grains": 72, "lattice_thermal_diffusivity_mm2_per_s": 3.0, "isochoric_heat_capacity_MJ_per_m3_K": 1.54, "heat_carriers": {"median_free_path_nm": 110, "median_speed_km_per_s": 2.0, "median_lifetime_ps": 48, "percent_of_heat_capacity_that_carries_half_the_heat": 0.55}, "frequency_below_which_heat_is_carried_cm-1": {"50%": 30, "90%": 68}, "percent_of_heat_by_frequency_cm-1": {"0 to 20": 24, "20 to 30": 25, "30 to 40": 19, "40 to 50": 15, "50 to 60": 5, "60 to 70": 3, "70 to 80": 3, "80 to 90": 1, "90 to 100": 1, "over 100": 4}, "percent_of_heat_by_branch": {"1": 34, "2": 31, "3": 21, "4": 3, "5": 2, "6": 2, "7 to 24": 7}, "modes_that_carry_the_most_heat": [{"branch": 2, "at": "q = (0, 1/9, 0)", "equivalent_wavevectors": 2, "frequency_cm-1": 12, "speed_km_per_s": 2.6, "lifetime_ps": 340, "percent_of_heat": 2.2}, {"branch": 1, "at": "q = (1/9, 1/9, 0)", "equivalent_wavevectors": 4, "frequency_cm-1": 14, "speed_km_per_s": 2.5, "lifetime_ps": 180, "percent_of_heat": 2.1}, {"branch": 1, "at": "q = (1/9, 1/9, −1/9)", "equivalent_wavevectors": 4, "frequency_cm-1": 14, "speed_km_per_s": 2.3, "lifetime_ps": 190, "percent_of_heat": 2.1}, {"branch": 3, "at": "q = (0, 1/9, 0)", "equivalent_wavevectors": 2, "frequency_cm-1": 19, "speed_km_per_s": 4.3, "lifetime_ps": 120, "percent_of_heat": 2.1}, {"branch": 3, "at": "q = (1/9, 1/9, −1/9)", "equivalent_wavevectors": 4, "frequency_cm-1": 30, "speed_km_per_s": 4.1, "lifetime_ps": 63, "percent_of_heat": 2.0}, {"branch": 3, "at": "q = (1/9, 0, 0)", "equivalent_wavevectors": 2, "frequency_cm-1": 25, "speed_km_per_s": 4.4, "lifetime_ps": 86, "percent_of_heat": 2.0}, {"branch": 3, "at": "q = (0, 0, 1/9)", "equivalent_wavevectors": 2, "frequency_cm-1": 26, "speed_km_per_s": 3.8, "lifetime_ps": 110, "percent_of_heat": 2.0}, {"branch": 1, "at": "q = (1/9, 0, 0)", "equivalent_wavevectors": 2, "frequency_cm-1": 10, "speed_km_per_s": 2.0, "lifetime_ps": 400, "percent_of_heat": 1.9}], "heat_capacity_weighted_anharmonic_linewidth_percent_of_frequency": 2.0, "cubic_forces_at_classical_thermal_displacements_percent_of_harmonic": 21, "four_phonon_percent_of_heat_carrying_phonons_scattering": 14, "tunnelling_percent_of_conductivity": 1}, "structure": {"cell": {"a": 8.384, "b": 8.391, "c": 6.968, "beta": 125.8}, "sites": [["Cu", "4b", 0, 0.225, 0], ["Mg", "2a", 0.4545, 0, 0.4455], ["Si", "2a", 0.0048, 0, 0.4664], ["Te", "2a", 0.6314, 0, 0.2041], ["Te", "4b", 0.1253, 0.2365, 0.7413], ["S", "2a", 0.0916, 0, 0.2256]], "relaxed_in": "r²SCAN+rVV10", "starting_structure": "a calculated one from the Open Quantum Materials Database"}, "ground_state": {"method": "r²SCAN+rVV10", "program": "dft", "energy_above_hull_meV_per_atom": 87, "magnetic_order": "none"}, "notes_on_the_results": {"notes": ["The direction of the lowest principal value lies 2° from the normal to a and b.", "The conductivity would be 18% higher without four-phonon scattering, and 1% lower in the relaxation-time approximation.", "Our own correction for the longest sound waves, which phono3py's mesh samples poorly, gives 14% of the conductivity.", "By the fitted force constants, the lowest optical mode at Γ is 53 cm⁻¹, with 61% of its kinetic energy on Te (47% on Te2 and 14% on Te1) and 28% on Cu; and the lowest mode of the waves that double the cell, at q = (1, 0, 1/2), is 38 cm⁻¹, moving the atoms mostly along a, with 60% of its kinetic energy on Te (60% on Te2) and 40% on Cu. Under 40 cm⁻¹ the fit can be off by tens of cm⁻¹, and can hide a weak instability.", "A separate calculation of its harmonic spectrum, by frozen waves, found no imaginary mode at its own wavevectors."]}, "run_times": {"this_property": ["Drawing of randomly displaced supercells: 1 s on 4 vCPUs (Intel Xeon).", "r²SCAN+rVV10 single point, 136 runs: from 7 s (32 atoms, 2×2×2 k-mesh) to 26 s (40 atoms, 12 k-points) on 16 vCPUs (AMD EPYC), summing to 29 min.", "r²SCAN+rVV10 single point, 46 runs (24 atoms): from 15 s (9 k-points) to 37 s (12 k-points) on 4 vCPUs (AMD EPYC), summing to 18 min.", "r²SCAN DFPT permittivity and Born charges with their ground state (8 atoms, 120 k-points, further k-points of its own for the field's response): 58 s on 16 vCPUs (AMD EPYC).", "phono3py and FourPhonon, phonon Boltzmann transport with three-phonon scattering and randomly sampled four-phonon processes, after a fit of force constants to given forces (8 atoms, 1,458 three-phonon q-points): 5.3 min on 16 vCPUs (Intel Xeon).", "Together these used 11 vCPU-hours."]}}